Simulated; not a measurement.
{"formula": "Ti2GaSb3", "space_group": "P-4m2", "property": "Mössbauer parameters", "of": {"nucleus": "121Sb"}, "method": {"name": "r²SCAN", "program": "dft", "known_error": "In our tests its isomer shifts missed 16 measured ones by 0.5 mm/s on average, and its quadrupole couplings missed 83 measured ones of various elements, three of them Sb's, by 10% in the median."}, "notes": ["The parameters are for atoms at rest. Velocities are for the γ ray of 37.13 keV. The coupling is eQVzz, for the ground level's tabulated quadrupole moment Q of −543 mb (Stone, IAEA, INDC(NDS)-0833, 2021). A site's number counts its element's sites in the structure's order.", "The isomer shift is against InSb, from the density at the nucleus by a straight line that is fitted to the measured shifts of 16 sites. In our tests that line put InSb itself at +0.47 mm/s, and not at zero. How well it ranks similar crystals hasn't been tested.", "Spin–orbit coupling is left out, which can move the gradients at and beside Sb. In our tests it moved some heavy elements' by next to nothing, and Bi's in Bi₂Se₃ by over half."], "values": {"sites": {"Sb1": {"isomer_shift_mm_per_s": 1.03, "quadrupole_coupling_mm_per_s": 7.69, "Vzz_1e21_V_per_m2": -17.5, "asymmetry": 0, "Vzz_axis": "along c"}, "Sb2": {"isomer_shift_mm_per_s": -0.02, "quadrupole_coupling_mm_per_s": -2.34, "Vzz_1e21_V_per_m2": 5.35, "asymmetry": 0.32, "Vzz_axis": "along c (towards a neighbouring Ti)"}}, "mean_isomer_shift_mm_per_s": 0.33}, "structure": {"cell": {"a": 3.819, "c": 8.346}, "sites": [["Ti", "2g", 0, 0.5, 0.2587], ["Ga", "1a", 0, 0, 0], ["Sb", "1b", 0.5, 0.5, 0], ["Sb", "2g", 0, 0.5, 0.6169]], "relaxed_in": "r²SCAN", "starting_structure": "a calculated one, made by putting other elements into a structure from the Materials Project or the Crystallography Open Database and relaxing it with the learned potential PET-OMat"}, "ground_state": {"method": "r²SCAN", "program": "dft", "energy_above_hull_meV_per_atom": 40, "magnetic_order": "none"}, "notes_on_the_results": {"notes": ["By Löwdin's projections, Sb1's valence shell holds 1.42 s and 3.40 p electrons, of which the p orbital along the axis of Vzz holds 1.31 electrons, and the two across it 1.05 each on average; Sb2's valence shell holds 1.67 s and 3.52 p electrons, of which the p orbital along the axis of Vzz holds 1.15 electrons, and the two across it 1.19 each on average. These counts move charge from anions to cations, so they compare only between sites with like neighbours, and to about 0.03 electron. In our tests such counts followed large changes of a gradient, but not always those of about 10%. In a few test crystals an s electron was worth about −19 mm/s of shift, and a p electron +1."]}, "run_times": {"this_property": ["r²SCAN single point with electric field gradients (6 atoms, 3,150 k-points): 19 s on 16 vCPUs (AMD EPYC).", "r²SCAN single point with electric field gradients (6 atoms, 1,568 k-points): 30 s on 4 vCPUs (AMD EPYC).", "r²SCAN single point (6 atoms, 726 k-points): 20 s on 4 vCPUs (AMD EPYC).", "Together these used 8.4 vCPU-minutes."]}}